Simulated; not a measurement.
{"formula": "HoCuGe", "space_group": "P6_3/mmc", "property": "Seebeck coefficient against doping and temperature", "of": {"carriers": "holes"}, "method": {"name": "Boltzmann equation at a constant relaxation time, on r²SCAN's bands with spin–orbit coupling", "program": "VASP 6.6.1 and BoltzTraP2 26.3.1", "known_error": "In our tests on six undoped semimetals at 300 K, it had the wrong sign in four, and missed the measured coefficients by 9 to 177 μV/K. In later tests with our DFT code on ScAs and WSi₂, whose bands overlap by over 1 eV, it had the right signs, and missed their small coefficients by up to 7 μV/K. Our only test on a doped crystal whose bands overlap by over 0.1 eV in r²SCAN was Cu₃SbSe₄, which is really a semiconductor, and there it missed measured coefficients by up to 340 μV/K."}, "notes": ["The bands are VASP's, with its own PAW files, since our DFT code can't give spin–orbit coupling with the PAW files that we made to hold 4f in the core. So their gap without the coupling can differ from the ground state's.", "Each mass is that of one parabolic band with as many holes and the same conductivity or Seebeck coefficient. Those are of the holes alone, and count the undoped crystal's own among them.", "The values without an axis are for grains of all orientations side by side.", "While one sign of carrier conducts, the coefficient depends on how the relaxation time changes with energy, and not on its length. The second set of values has scattering in proportion to the density of states, which in doped crystals missed measurements by more, nearly always falling short, and sometimes had the wrong sign. Among undoped semimetals it had the measured sign in CoSi, NbP, NbAs, TaAs and ScAs, but on r²SCAN's bands not in Fe₂VAl.", "Doping only moves the Fermi level in the static crystal's bands, which is crude at 10²¹ per cm³. Phonon drag and polarons are left out, and whether the crystal can be so doped or so heated isn't calculated.", "The remaining notes are on the crystal's structure and ground state.", "Ho is calculated as trivalent, with its 4f electrons held in the core, so their moment and levels are left out. Its PAW file is pslibrary's, regenerated with an added f projector that was set by agreement with VASP."], "caution": "Some of these results are doubtful; see the notes after them.", "structure": {"cell": {"a": 4.169, "c": 7.443}, "sites": [["Ho", "2a", 0, 0, 0], ["Cu", "2c", "1/3", "2/3", 0.25], ["Ge", "2d", "1/3", "2/3", 0.75]], "relaxed_in": "r²SCAN", "starting_structure": "a calculated one from the Materials Project"}, "values": {"net_doping_per_cm3": [1e+18, 1e+19, 1e+20, 1e+21], "seebeck_coefficient_microvolt_per_K": {"300 K": [-13, -13, -13, -9], "600 K": [-25, -25, -25, -16], "900 K": [-33, -33, -32, -19]}, "seebeck_coefficient_with_scattering_by_density_of_states_microvolt_per_K": {"300 K": [33, 33, 33, 16], "600 K": [43, 43, 43, 29], "900 K": [45, 45, 44, 32]}, "seebeck_coefficient_by_axis_microvolt_per_K": {"a": {"300 K": [-15, -15, -15, -13], "600 K": [-26, -26, -26, -20], "900 K": [-31, -31, -31, -22]}, "c": {"300 K": [-5, -5, -4, 8], "600 K": [-22, -22, -19, 6], "900 K": [-41, -40, -37, -4]}}, "conductivity_over_relaxation_time_1e18_per_ohm_m_s": {"300 K": [160, 160, 160, 140], "600 K": [160, 160, 160, 140], "900 K": [160, 160, 160, 150]}, "conductivity_over_relaxation_time_by_axis_1e18_per_ohm_m_s": {"a": {"300 K": [210, 210, 210, 180], "600 K": [210, 210, 200, 180], "900 K": [200, 200, 200, 180]}, "c": {"300 K": [71, 71, 71, 74], "600 K": [78, 78, 78, 78], "900 K": [89, 88, 88, 85]}}, "undoped_seebeck_coefficient_microvolt_per_K": {"300 K": -13, "600 K": -25, "900 K": -33}, "undoped_seebeck_coefficient_with_scattering_by_density_of_states_microvolt_per_K": {"300 K": 33, "600 K": 43, "900 K": 45}, "undoped_seebeck_coefficient_by_axis_microvolt_per_K": {"a": {"300 K": -15, "600 K": -26, "900 K": -31}, "c": {"300 K": -5, "600 K": -22, "900 K": -41}}, "undoped_conductivity_over_relaxation_time_1e18_per_ohm_m_s": {"300 K": 160, "600 K": 160, "900 K": 160}, "undoped_conductivity_over_relaxation_time_by_axis_1e18_per_ohm_m_s": {"a": {"300 K": 210, "600 K": 210, "900 K": 200}, "c": {"300 K": 71, "600 K": 78, "900 K": 89}}, "undoped_carriers_of_each_sign_per_cm3": {"300 K": 1e+21, "600 K": 1.1e+21, "900 K": 1.2e+21}, "fermi_level_below_the_valence_band_top_eV": {"300 K": [1.13, 1.13, 1.14, 1.23], "600 K": [1.15, 1.15, 1.16, 1.24], "900 K": [1.17, 1.17, 1.18, 1.26]}, "conductivity_mass_in_electron_masses": {"300 K": [0.32, 0.32, 0.32, 0.36], "600 K": [0.33, 0.33, 0.34, 0.37], "900 K": [0.35, 0.35, 0.36, 0.4]}, "seebeck_mass_in_electron_masses": {"300 K": [0.4, 0.4, 0.41, 0.46], "600 K": [0.42, 0.42, 0.42, 0.45], "900 K": [0.44, 0.44, 0.44, 0.48]}, "overlap_of_these_bands_eV": 1.36}, "ground_state": {"method": "r²SCAN", "program": "our DFT code", "energy_above_hull_meV_per_atom": 0, "magnetic_order_without_4f_moments": "none"}, "notes_on_the_results": {"notes": ["The undoped crystal's own electrons and holes change the coefficient by 10 μV/K or more up to 10²¹ per cm³ at 300 K, up to 10²¹ at 600 K and up to 10²¹ at 900 K, and the second set's often at heavier doping and lower temperature too. Those values, of which some even have their sign reversed, hang on the overlap, and on giving electrons and holes the same relaxation time. r²SCAN can close a real gap. In our DFT code and without spin–orbit coupling, HSE06 gives these bands no gap.", "The bands have an overlap of 1.36 eV, against an overlap of 1.37 eV without spin–orbit coupling. A narrow gap or an overlap can change much with the method, and these results with it. The 4f electrons of Ho are held in the core. That leaves out their moments, which would scatter the carriers, and their levels, which may lie in the gap and trap them.", "Within 0.3 eV of their top, the valence bands have maxima at a point near k = (0, 0, 0.1) (2 valleys). Here k is in the reciprocal axes of the conventional cell. Valleys with a barrier of under 15 meV between them count as one.", "BoltzTraP2 interpolated the bands from 713 k-points that symmetry leaves distinct, and misses further points in and around the overlap by about 4 meV.", "If the real crystal has a gap, even HSE06 may leave it too narrow or closed, since the structure was relaxed without one, which can move the bonds that set it.", "The undoped values hang on the overlap, and the coefficient above all on the assumption that electrons and holes have the same relaxation time. At 300, 600 and 900 K the two sets disagree even in its sign, so the bands alone don't settle it.", "No doping that was calculated gives the coefficient the carriers' own sign, so they have no power factor."]}, "run_times": {"this_property": ["VASP, r²SCAN single point, 2 runs (6 atoms): 25 s (75 k-points, light settings) and 2.3 min (600 k-points) on 4 vCPUs (Intel Xeon).", "VASP, r²SCAN single point with band energies (6 atoms, 600 k-points, bands at 108 k-points): 93 s on 16 vCPUs (AMD EPYC).", "VASP, r²SCAN+SOC single point with band energies, 4 runs (6 atoms, 600 k-points): from 13 min (bands at 36 k-points) to 34 min (bands at 247 k-points) on 16 vCPUs (AMD EPYC), summing to 92 min.", "BoltzTraP2, band interpolation and Boltzmann transport (6 atoms, 22 bands, 713 irreducible k-points): 45 s on 4 vCPUs (Intel Xeon).", "BoltzTraP2, band interpolation and search for valleys (6 atoms, 22 bands, 713 irreducible k-points): 36 s on 4 vCPUs (Intel Xeon).", "Together these used 25 vCPU-hours."]}}